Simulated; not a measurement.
{"formula": "K3Tb2ScS6", "space_group": "C2/m", "property": "band gap", "method": {"name": "HSE06, without phonons or spin–orbit coupling", "program": "our DFT code", "known_error": "In our tests on six semiconductors with 4f electrons in the core, HSE06's gap was narrower than the measured one, mostly an edge of absorption, by 0.35 eV on average and by up to 0.6."}, "notes": ["HSE06's band edges were sought on its k-mesh, at points where the ground state's bands lie at or near their edges, and where its own levels pointed to a narrower gap. So a place that symmetry doesn't fix is usually taken from those bands, and is only rough.", "Real 4f levels can lie within the gap, and absorb light below it.", "Coordinates of k are in the reciprocal axes of the conventional cell.", "The remaining notes are on the crystal's structure and ground state.", "Tb is calculated as trivalent, with its 4f electrons held in the core, so their moment and levels are left out. Its PAW file is pslibrary's, regenerated with an added f projector that was set by agreement with VASP."], "structure": {"cell": {"a": 6.865, "b": 11.891, "c": 7.61, "beta": 107.53}, "sites": [["K", "2a", 0, 0, 0], ["K", "4g", 0, 0.3311, 0], ["Tb", "4h", 0, 0.1664, 0.5], ["Sc", "2d", 0, 0.5, 0.5], ["S", "4i", 0.2471, 0, 0.7016], ["S", "8j", 0.2272, 0.3398, 0.7011]], "relaxed_in": "r²SCAN+rVV10", "starting_structure": "a calculated one from the Alexandria database"}, "values": {"band_gap_eV": 3.05, "gap_type": "indirect", "valence_top_at": "Γ", "conduction_bottom_at": "zone-boundary point k = (0, 1, 0)", "least_direct_gap_eV": 3.51, "least_direct_gap_at": "near k = (0, 0.89, 0)"}, "ground_state": {"method": "r²SCAN+rVV10", "program": "our DFT code", "energy_above_hull_meV_per_atom": 9, "band_gap_eV": 2.4, "magnetic_order_without_4f_moments": "none"}, "run_times": {"this_property": ["Our DFT code, HSE06 single point with band energies (12 atoms, 36 k-points, bands at 4 k-points): 2.5 min on 16 vCPUs (Intel Xeon)."]}}